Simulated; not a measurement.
{"formula": "Nb3WFe8", "space_group": "P3m1", "property": "Bader charges", "method": {"name": "r²SCAN, with Bader's analysis of the density", "program": "our DFT code", "known_error": "In our tests on over 100 crystals, our DFT code's and VASP's mean charges of an element differed by 0.01 e in the median, and by about 0.3 e at most, in perchlorates, where our DFT code's match a calculation with all the electrons."}, "notes": ["Sites are numbered by element in the order of the structure's list, and are given only where an element's atoms differ by 0.05 e or more.", "A Bader charge is not an oxidation state: in a salt it's usually smaller, and in an alloy it also counts how the atoms share the space.", "Our own script averages the atoms' charges, and gives any maximum of the density on a bond between two like atoms of a non-metal or metalloid to those atoms.", "Electrons between the atoms, as in an electride, count as an atom's unless the density has a maximum there.", "The values leave out spin–orbit coupling.", "The remaining notes are on the crystal's structure and ground state.", "r²SCAN puts the magnetic metals Cr, Fe and Co too low in energy beside many of their compounds, so one that has been made can seem unstable, most of all where that element is among its competing phases.", "r²SCAN can give a metal moments that are too large, or that the real one lacks, and can choose the wrong order."], "values": {"mean_charges_e": {"Nb": 0.91, "W": -0.09, "Fe": -0.33}, "charges_of_unlike_sites_e": {"Nb1": 0.99, "Nb2": 0.85, "Nb3": 0.9, "Fe1": -0.43, "Fe2": -0.22, "Fe3": -0.36, "Fe4": -0.31}, "mean_basin_volumes_Å3": {"Nb": 14.6, "W": 18.0, "Fe": 12.6}}, "structure": {"cell": {"a": 4.865, "c": 7.917}, "sites": [["Nb", "1a", 0, 0, 0], ["Nb", "1a", 0, 0, 0.3888], ["Nb", "1b", "1/3", "2/3", 0.5142], ["W", "1b", "1/3", "2/3", 0.8894], ["Fe", "1c", "2/3", "1/3", 0.4465], ["Fe", "1c", "2/3", "1/3", 0.947], ["Fe", "3d", 0.4973, 0.5027, 0.1967], ["Fe", "3d", 0.8355, 0.1645, 0.6979]], "relaxed_in": "r²SCAN", "starting_structure": "a calculated one from the Alexandria database"}, "ground_state": {"method": "r²SCAN", "program": "our DFT code", "energy_above_hull_meV_per_atom": 44, "magnetic_order": "ferromagnetic"}, "run_times": {"this_property": ["Our DFT code, r²SCAN single point with Bader charges (12 atoms, 800 k-points, spin-polarised): 95 s on 16 vCPUs (AMD EPYC)."]}}